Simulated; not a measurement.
{"formula": "NaNi2H3S2O10", "space_group": "C2/m", "property": "orbital make-up of the electronic states", "method": {"name": "r²SCAN+U (U = 2.4 eV on Ni), with Löwdin's projections of the states", "program": "our DFT code", "known_error": "In our tests on eleven compounds of Cr to Ni, VASP's U, which acts on other orbitals than our DFT code's, gave the d states 1 to 9 points more of the valence edge, in one made the lowest empty state another band's, and moved the d states' centre up by up to 0.4 eV and the anion's p down by up to 0.6 in the five where those were compared, while another choice of orbitals often changes a share by 10 to 60% of itself."}, "notes": ["Our DFT code projects the states on free atoms' orbitals, made orthogonal by Löwdin's method, and our own script averages over energy, so counts and shares are approximate.", "A shell's centre is the mean energy of the middle 80% of its filled states, over all its element's atoms, and its marks are the means around their 10% and 90% points. Its count includes its share of the bonds, so a formally empty shell has one too.", "What a shell has below the lowest energy that is counted, as in the 2s bands of N, O and F, is left out, so its count can be short.", "Energies are from the valence-band top, and states are counted down to −12 eV. A shell may have gaps between its marks, so its centre is a mean and needn't be a level. Weight in a distant band can pull a mark far out, and the centre too.", "The U lowers the filled states of the shell that it acts on and raises the empty ones, so these figures depend on its size.", "The shares of the highest filled and the lowest empty state are means over any states that are degenerate with them. Those within 0.3 eV can differ, since a flatter band nearby can outweigh that state.", "The rest of the states lies in shells that aren't named, such as most elements' outer s, or in no orbital, as between the atoms. Most metals' empty p shells aren't projected on, so their neighbours' counts and shares take in part of that weight.", "The remaining notes are on the crystal's structure and ground state.", "In our tests on oxides of divalent Mn or Ni, the gap in r²SCAN with a U was mostly too narrow, by up to 1.8 eV.", "r²SCAN+U can choose the wrong magnetic order, or give one to a crystal that really has none."], "caution": "The crystal's structure or ground state is in some doubt; see the notes after the results.", "structure": {"cell": {"a": 8.59, "b": 6.171, "c": 7.33, "beta": 114.88}, "sites": [["Na", "2a", 0, 0, 0], ["Ni", "4f", 0.25, 0.25, 0.5], ["H", "2c", 0, 0, 0.5], ["H", "4i", 0.1904, 0, 0.7316], ["S", "4i", 0.4085, 0, 0.2078], ["O", "4i", 0.1528, 0, 0.5863], ["O", "4i", 0.2798, 0, 1.0011], ["O", "4i", 0.3138, 0, 0.3428], ["O", "8j", 0.0165, 0.3024, 0.2516]], "relaxed_in": "r²SCAN+U (U = 2.4 eV on Ni)", "starting_structure": "a calculated one from the Materials Project"}, "values": {"filled_shells": {"Ni 3d": {"electrons_per_atom": 8.2, "centre_eV": -2.64, "lower_mark_eV": -5.4, "upper_mark_eV": -1.1}, "H 1s": {"electrons_per_atom": 0.3, "centre_eV": -7.58, "lower_mark_eV": -8.7, "upper_mark_eV": -4.5}, "S 3p": {"electrons_per_atom": 1.2, "centre_eV": -6.79, "lower_mark_eV": -7.9, "upper_mark_eV": -3.8}, "O 2p": {"electrons_per_atom": 5.0, "centre_eV": -3.73, "lower_mark_eV": -7.8, "upper_mark_eV": -1.0}}, "shares_within_0.3_eV_of_the_valence_band_top_percent": {"O 2p": 73, "Ni 3d": 25, "the rest": 2}, "shares_within_0.3_eV_of_the_conduction_band_bottom_percent": {"Ni 3d": 87, "O 2p": 7, "S 3p": 1, "the rest": 4}, "shares_of_the_highest_filled_state_percent": {"O 2p": 74, "Ni 3d": 24, "the rest": 2}, "shares_of_the_lowest_empty_state_percent": {"Ni 3d": 89, "O 2p": 4, "S 3p": 1, "the rest": 6}, "other_spins_edge_below_the_valence_band_top_eV": 0.55, "other_spins_edge_above_the_conduction_band_bottom_eV": 1.56, "top_and_bottom_have_opposite_spins": true}, "ground_state": {"method": "r²SCAN+U", "program": "our DFT code", "energy_above_hull_meV_per_atom": 0, "magnetic_order": "ferromagnetic", "kind_of_order_is_decided_in_this_method": false}, "notes_on_the_results": {"notes": ["The remaining notes are on the crystal's structure and ground state.", "The magnetic order is undecided, since the lowest states are too close to rank with confidence.", "The gap depends on the order: in r²SCAN+U and on the same k-points, another state, with opposed spins and no net moment, has a gap that is 0.17 eV wider."]}, "run_times": {"this_property": ["Our DFT code, r²SCAN+U single point with density of states (18 atoms, 100 k-points, 1,296-point k-mesh for the density of states, spin-polarised): 70 s on 16 vCPUs (Intel Xeon)."]}}